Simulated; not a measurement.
{"reaction": "SeH(OEt) → SeH(OH) + C2H4", "what": "Loss of an alkene from OEt in ethoxohydridoselenium, in the gas", "ligands": {"OEt": "ethoxo", "OH": "hydroxo"}, "about": "Each species is calculated as one uncharged molecule in vacuum, in its lowest form found, whatever its form in a real solid, liquid or vapour. Molecules are chosen to fill series, and some have never been made.", "series": ["Loss of an alkene from OEt in MH(OEt), in the gas", "Loss of an alkene from X in SeHX, in the gas"], "method": {"program": "The DFT code, in Gaussian basis sets, with all electrons and scalar relativity (X2C).", "structures": "Shapes, conformers and spins were searched with the learned potential OrbMol-v2. The lowest few of each spin were then relaxed in PBE0-D3(BJ), which also gave the harmonic vibrations. That used x2c-TZVPPall on C and H, and the energies' basis on other atoms.", "energies": "Single points on those structures, each with a search for lower electronic states, in x2c-TZVPPall (quadruple zeta from K on) with added diffuse functions, and with no counterpoise correction. Open shells are unrestricted, and so is a singlet where that lowers it. Each species has the spin that is lowest in ωB97M-V, which is the main method. ωB97M(2) is a double hybrid.", "CCSD(T)": "On restricted Hartree–Fock orbitals, in x2c-TZVPPall, plus MP2's change on going to x2c-QZVPPall with added diffuse functions. Hf to Hg instead have cc-pwCVTZ-PP and cc-pwCVQZ-PP, with core potentials. The valence is correlated, with any shells just under it, and the rest is frozen. It isn't extrapolated to a complete basis.", "thermal_terms": "An ideal gas at 1 bar, of rigid rotors with PBE0-D3(BJ)'s unscaled harmonic vibrations. The entropy of modes under about 100 cm⁻¹ is damped by Grimme's formula. Only one conformer counts, so entropies and free energies of floppy molecules are rough. All the methods share these terms, and the spin–orbit shift.", "charges_and_bond_orders": "Intrinsic charges and spin populations come from the DFT code's own form of intrinsic atomic orbitals, and bond orders are Wiberg–Mayer indices in similar orbitals.", "spin_orbit_coupling": "Only degenerate radicals' first-order lowering is counted, from their PBE0 orbitals, or for a free atom from the DFT code's built-in PBE atom."}, "check_against_measurements": "This kind of step is unchecked, as the check had no such case. On 16 measured enthalpies of reductive elimination (of H2, CH4, SiH4 or a halogen, mostly from groups 13 and 14), ωB97M-V is off by a mean of 11 kJ/mol (3.7%), and passes the marks that were set beforehand.", "check_of_the_search": "Of 139 random reactions that were searched again, with 2.5 times the effort and other random starts, 0 of 263 species and 2 of 32 saddles came out over 4 kJ/mol lower. The largest fall in a barrier was 41 kJ/mol (13%). The reaction enthalpies moved by a mean of 0.1 kJ/mol (0.04%). That leaves out 1 whose repeat hadn't ended.", "products_less_reactants": {"enthalpy_at_298_K_kJ_per_mol": {"ωB97M-V": 67.2, "PBE0-D3(BJ)": 79.8, "r²SCAN-D4": 75.3, "ωB97M(2)": 70.9, "CCSD(T)": 64.6}, "agreement": "The 5 values agree on its sign. They span 15 kJ/mol, or 23% of ωB97M-V's.", "its_parts_kJ_per_mol": {"ωB97M-V electronic energy": 77.6, "spin–orbit shift": 0.0, "PBE0-D3(BJ) zero-point energy": -14.1, "heating to 298 K": 3.6}, "PBE0-D3(BJ)_entropy_at_298_K_J_per_mol_K": 153, "ωB97M-V_Gibbs_energy_at_1_bar_kJ_per_mol": {"298 K": 22, "500 K": -10, "700 K": -41}, "D3(BJ)_dispersion's_part_of_PBE0's_value_kJ_per_mol": 6.4}, "barrier": {"path": "One step, in the reactant's spin, in which a hydrogen moves from the alkyl group's second carbon to the ligand's donor atom, whose bond to that group breaks. No other mechanism was searched, and one may be faster.", "search": "It's the lowest found in 24 tries with the learned potential OrbMol-v2, refined in PBE0-D3(BJ). It was followed downhill to both sides in PBE0-D3(BJ) too.", "check_against_measurements": "This kind of step is unchecked, as the check had no such case. A check on 9 measured activation energies (of β-hydride elimination from alkyls of B, Al and Ga, and of the decay of SiH4, Si2H6 and GeH4) missed its marks, as only 5 gave a saddle in PBE0. With ωB97M-V added for such saddles, 9 of the same cases give one, and ωB97M-V is off by a mean of 10 kJ/mol (6.3%), and most on Si2H6, whose saddle lies under its products. Its changes between like molecules are 83% off, and too few are clear for a verdict.", "from_the_separate_reactants_to_the_saddle_without_tunnelling": {"enthalpy_at_298_K_kJ_per_mol": {"ωB97M-V": 247.6, "PBE0-D3(BJ)": 234.7, "r²SCAN-D4": 214.4, "ωB97M(2)": 247.8, "CCSD(T)": 246.4}, "agreement": "The 5 values agree on its sign. They span 33 kJ/mol, or 13% of ωB97M-V's.", "its_parts_kJ_per_mol": {"ωB97M-V electronic energy": 269.3, "spin–orbit shift": 0.0, "PBE0-D3(BJ) zero-point energy": -22.0, "heating to 298 K": 0.3}, "PBE0-D3(BJ)_entropy_at_298_K_J_per_mol_K": 3, "ωB97M-V_Gibbs_energy_at_1_bar_kJ_per_mol": {"298 K": 247, "500 K": 246, "700 K": 244}, "D3(BJ)_dispersion's_part_of_PBE0's_value_kJ_per_mol": 0.0}, "saddle_in_PBE0-D3(BJ)": {"imaginary_wavenumber_cm⁻¹": 1567, "breaking": [{"bond": "C–H", "length_Å": 1.395, "order": 0.39}, {"bond": "O–C", "length_Å": 1.905, "order": 0.47}], "forming": [{"bond": "O–H", "length_Å": 1.239, "order": 0.42}], "moving_hydrogen's_intrinsic_charge_e": 0.33, "centre's_intrinsic_charge_e": 0.22, "atoms_Å": "Se 0.000 0.000 0.000; H -0.068 -0.999 1.084; C -2.654 -1.905 -2.513; C -1.272 -2.137 -2.539; O -1.102 -0.841 -1.153; H -3.098 -1.308 -3.302; H -2.277 -1.019 -1.503; H -3.298 -2.642 -2.047; H -0.637 -1.659 -3.273; H -0.837 -2.981 -2.020"}}, "rates": {"method": "Transition-state theory for this one path, with no tunnelling or recrossing. It's capped where the step or its reverse would outrun the collisions of hard spheres 5 Å across. It's the forward rate alone, in the high-pressure limit, so a small molecule at a reactor's pressure can be far slower, and a surface far faster. The rates aren't checked against measurements, and an error of 10 kJ/mol changes one 8-fold at 300 °C. The methods share their entropies, whose error can be tenfold too, and isn't in the spread.", "200 °C": {"log10_of_the_rate_per_s": {"ωB97M-V": -14.2, "PBE0-D3(BJ)": -12.7, "r²SCAN-D4": -10.5, "ωB97M(2)": -14.2, "CCSD(T)": -14.0}, "spread_across_methods_in_powers_of_ten": 3.7, "in_ωB97M-V": {"set_by": "the saddle", "ΔH_kJ_per_mol": 249, "log10_of_the_prefactor_of_exp(−ΔH/RT)_per_s": 13.3}}, "300 °C": {"log10_of_the_rate_per_s": {"ωB97M-V": -9.3, "PBE0-D3(BJ)": -8.1, "r²SCAN-D4": -6.3, "ωB97M(2)": -9.3, "CCSD(T)": -9.2}, "spread_across_methods_in_powers_of_ten": 3.0, "in_ωB97M-V": {"set_by": "the saddle", "ΔH_kJ_per_mol": 249, "log10_of_the_prefactor_of_exp(−ΔH/RT)_per_s": 13.4}}, "400 °C": {"log10_of_the_rate_per_s": {"ωB97M-V": -5.8, "PBE0-D3(BJ)": -4.8, "r²SCAN-D4": -3.3, "ωB97M(2)": -5.9, "CCSD(T)": -5.7}, "spread_across_methods_in_powers_of_ten": 2.6, "in_ωB97M-V": {"set_by": "the saddle", "ΔH_kJ_per_mol": 250, "log10_of_the_prefactor_of_exp(−ΔH/RT)_per_s": 13.5}}}, "species": [{"species": "SeH(OEt)", "name": "ethoxohydridoselenium", "formula": "C2H6OSe", "spin": "singlet", "starts_relaxed": {"by the learned potential": 32, "by DFT, until clearly higher": 3}, "in_PBE0-D3(BJ)": {"bonds_to_the_centre": [{"ligand": "H", "count": 1, "distances_Å": {"Se–H": 1.477}, "bond_order": 0.96, "relaxed_force_constant_N_per_m": 323, "ligand's_intrinsic_charge_e": 0.06}, {"ligand": "OEt", "count": 1, "distances_Å": {"Se–O": 1.791}, "bond_order": 0.89, "relaxed_force_constant_N_per_m": 351, "ligand's_intrinsic_charge_e": -0.32}], "angles_degrees": {"H–Se–O": [97]}, "centre's_charge_e": {"intrinsic": 0.27, "Bader": 0.58}, "dipole_moment_D": 1.42, "highest_filled_level_eV": -6.72, "orbital_gap_eV": 5.59, "zero_point_energy_kJ_per_mol": 204.1, "entropy_at_298_K_J_per_mol_K": 329, "strongest_harmonic_infrared_bands_[cm⁻¹,km/mol]": [[1081, 74], [1138, 53], [2354, 33], [3056, 39], [3139, 39]], "atoms_Å": "Se 0.000 0.000 0.000; H 0.885 0.235 -1.159; C -3.303 -0.711 -2.206; C -1.932 -0.981 -1.638; O -1.550 0.163 -0.884; H -3.632 -1.564 -2.803; H -3.290 0.172 -2.845; H -4.026 -0.549 -1.406; H -1.205 -1.153 -2.441; H -1.936 -1.869 -0.997"}}, {"species": "SeH(OH)", "name": "hydrido(hydroxo)selenium", "formula": "H2OSe", "spin": "singlet", "starts_relaxed": {"by the learned potential": 24, "by DFT, until clearly higher": 3}, "in_PBE0-D3(BJ)": {"bonds_to_the_centre": [{"ligand": "H", "count": 1, "distances_Å": {"Se–H": 1.475}, "bond_order": 0.96, "relaxed_force_constant_N_per_m": 328, "ligand's_intrinsic_charge_e": 0.06}, {"ligand": "OH", "count": 1, "distances_Å": {"Se–O": 1.8}, "bond_order": 0.9, "relaxed_force_constant_N_per_m": 358, "ligand's_intrinsic_charge_e": -0.33}], "angles_degrees": {"H–Se–O": [97]}, "centre's_charge_e": {"intrinsic": 0.27, "Bader": 0.58}, "dipole_moment_D": 1.47, "highest_filled_level_eV": -6.9, "orbital_gap_eV": 5.49, "zero_point_energy_kJ_per_mol": 55.8, "entropy_at_298_K_J_per_mol_K": 263, "strongest_harmonic_infrared_bands_[cm⁻¹,km/mol]": [[427, 70], [670, 49], [1129, 46], [2370, 30], [3870, 91]], "atoms_Å": "Se 0.000 0.000 0.000; H -1.416 0.005 0.414; O 0.697 -0.308 1.631; H 0.853 0.552 2.030"}}, {"species": "C2H4", "name": "ethylene", "formula": "C2H4", "smiles": "C=C", "spin": "singlet"}], "run_times": ["search over shapes, conformers and spins, with the learned potential OrbMol-v2, 3 runs (4 to 10 atoms): 14 to 65 s each on 4 vCPUs (AMD EPYC, Intel Xeon).", "PBE0-D3(BJ) relaxations and vibrations, in the DFT code, 3 runs (4 to 10 atoms): 10 to 155 s each on 4 vCPUs (AMD EPYC).", "single points in four functionals, with PBE0's charges and bond orders, in the DFT code, 4 runs (4 to 10 atoms): 17 to 83 s each on 4 vCPUs (AMD EPYC).", "CCSD(T) in a triple-zeta basis, and MP2 in a quadruple-zeta one, in the DFT code, 2 runs (10 atoms): 40 to 42 s each on 8 vCPUs (AMD EPYC).", "CCSD(T) in a triple-zeta basis, and MP2 in a quadruple-zeta one, in the DFT code, 2 runs (4 to 6 atoms): 5 to 9 s each on 4 vCPUs (AMD EPYC).", "search for the saddle point, with the learned potential OrbMol-v2 (10 atoms): 114 s on 4 vCPUs (AMD EPYC).", "PBE0-D3(BJ) saddle search and vibrations, in the DFT code (10 atoms): 305 s on 4 vCPUs (AMD EPYC)."]}